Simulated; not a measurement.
{"property": "adsorption energy", "adsorbate": "CF3COOH", "adsorbate_name": "trifluoroacetic acid", "adsorbate_formula": "C2HF3O2", "surface": "bare β-Mo₂N(001)", "series": ["Adsorption of the carboxylic acids, RCOOH, on bare β-Mo₂N(001), changing the group R", "Adsorption of CF3COOH on the bare (100) faces of cubic nitrides and carbides, changing the compound"], "definition": "The energy of the slab with one adsorbate, less those of the relaxed clean slab and the free adsorbate, so that a negative one means binding. It has no zero-point, thermal or spin–orbit term.", "method": "Plane-wave PAW DFT, with a dipole correction and Gaussian smearing of 0.2 eV, extrapolated to none. r²SCAN+rVV10 relaxed the slabs at a cutoff of 570 eV with a shifted 2×2 mesh, and their energies are single points with a Γ-centred 3×3 mesh. rev-vdW-DF2 and vdW-DF2 each relaxed the lowest structure and its references again, with no search of its own (so a looser form may be lower in it) and with the slab scaled to its own lattice, at 510 eV (570 for vdW-DF2). The free adsorbate is in a box, at Γ with 0.01 eV of smearing. The DFT code's cutoffs are the middle of a smooth edge, and its single points have its search for lower electronic states. The slab's runs have no spin, though r²SCAN+rVV10 would lower the clean one's free energy at this smearing by 0.04 eV by making it magnetic, which is probably an artefact.", "slab": "The slab was cut from the bulk crystal, with 4 atomic layers. The lowest 2 are held at the bulk's places. The best arrangements from annealing with the learned potential PET-MAD-S were at most 0.01 eV lower in DFT. Its cell has 64 Mo and 32 N, and one adsorbate on one side, which is 0.69 per nm².", "search": "The learned potential PET-MAD with D3 and another learned potential proposed poses from 240 starts and 48 further moves. DFT took a few steps in 10 trials, and went on to relax 4. The search was for the whole molecule, and didn't look for its reactions, whose products may lie much lower. Starts were put in contact, so a barrier may lie between the gas and a structure here.", "known_errors": "Against 5 measured energies of small molecules on RuO₂, IrO₂ and TiN, r²SCAN+rVV10 failed our check. It missed them by 0.47 eV on average (41% of their mean), mostly binding too strongly. The other methods' errors in the energies were 31% in rev-vdW-DF2, 17% in vdW-DF2 and 36% in RPBE. None of those adsorbates had F. Against the RPA on its own structures, on Cu, Ru, Mo and TiN, r²SCAN+rVV10 bound molecules more strongly by 0.42 eV on average (44%, in 38 cases), and atoms and radicals by 0.45 eV (12%, in 17). rev-vdW-DF2 did so by 21% and 13%. In 70 random cases, two searches that were at least as thorough as this one differed by over 0.05 eV in five (by up to 1.2 eV, or about 50%), and in a sixth only one of them found a minimum with the molecule whole. So a lower structure is missed in a few per cent or more. In 25 cases, 1.3 to 2 times the area moved the energy by 0.02 eV on average (1%), and 0.19 at most. On ten metallic faces two more held layers moved CO's and O's energies by 0.06 eV on average (2%), and by 0.13 at most.", "notes": ["The energies here count from a higher, metastable form."], "adsorption_energy_eV": {"r²SCAN+rVV10": -2.52, "rev-vdW-DF2": -2.17, "vdW-DF2": -1.89}, "agreement": "The 3 functionals agree on the sign. They span 0.63 eV, or 25% of r²SCAN+rVV10's value.", "log10_of_the_desorption_rate_per_s": {"about": "Only an estimate, which takes the binding energy for the barrier. Its prefactor of 1e16 per second is assumed, and could be off by two or three powers of ten. Each 0.1 eV of error in the energy is about another, and r²SCAN+rVV10 mostly binds too strongly, so the true rate is probably higher, and may lie outside the range. A reaction may come first.", "150 °C": {"r²SCAN+rVV10": -14, "range_over_the_functionals": [-14, -7]}, "300 °C": {"r²SCAN+rVV10": -6, "range_over_the_functionals": [-6, -1]}}, "in_r²SCAN+rVV10": {"geometry": {"about": "A bond here is a distance within 0.4 Å of the sum of two covalent radii, or 0.3 Å with H.", "binding": "2 of its O are each bonded to 1 Mo of the surface; 1 of its C is bonded to 1 Mo of the surface.", "bonds_to_the_surface": {"adsorbate O (which had bonds to 1 C) to surface Mo (which had 3 N among its neighbours)": {"ang": [2.03], "bond_index_ICOBI": [0.56]}, "adsorbate C (which had bonds to 1 C and 2 O) to surface Mo (which had 2 N among its neighbours)": {"ang": [2.24], "bond_index_ICOBI": [0.58]}, "adsorbate O (which had bonds to 1 C and 1 H) to surface Mo (which had 3 N among its neighbours)": {"ang": [2.21], "bond_index_ICOBI": [0.32]}}, "height_of_its_lowest_O_over_the_outermost_Mo_and_N_ang": 1.73, "its_most_changed_bonds_free_and_adsorbed_ang": {"C–O": [[1.335, 1.509], [1.194, 1.366]], "C–C": [[1.545, 1.523]], "C–F": [[1.326, 1.345], [1.34, 1.353], [1.34, 1.347]]}, "largest_move_in_the_slab_but_for_H_ang": {"N": 0.15}, "shortest_distance_to_its_periodic_images_ang": 8.22}, "parts_of_the_energy_eV": {"straining_the_slab": 0.3, "straining_the_adsorbate": 3.35, "joining_the_two_in_those_shapes": -6.17}, "rVV10's_term_within_the_whole_eV": -0.45, "bader_charges_e": {"net_on_the_adsorbate's_atoms": -1.13, "at_its_closest_bonds_before_and_after": {"adsorbate O (which had bonds to 1 C)": [-1.18, -1.17], "adsorbate C (which had bonds to 1 C and 2 O)": [1.75, 0.76], "surface Mo (which had 2 N among its neighbours)": [0.62, 0.86], "adsorbate O (which had bonds to 1 C and 1 H)": [-1.14, -1.11]}}, "dipole_of_the_free_adsorbate_debye": 2.21, "work_function_clean_and_covered_eV": [3.79, 4.22], "d_band_centre_of_the_clean_site_from_the_fermi_level_eV": {"Mo": -0.35}, "other_relaxed_structures": [{"binding": "1 of its C is bonded to 1 Mo of the surface; 1 of its O is bonded to 2 Mo of the surface; 1 of its O is bonded to 1 Mo of the surface.", "closest_bonds": ["adsorbate C (which had bonds to 1 C and 2 O) to surface Mo (which had 3 N among its neighbours), 2.28 Å", "adsorbate O (which had bonds to 1 C) to surface Mo (which had 2 N among its neighbours), 2.19 Å"], "energy_from_the_same_zero_eV": -2.5}, {"binding": "1 of its C is bonded to 1 Mo of the surface; 2 of its O are each bonded to 1 Mo of the surface; 2 of its F are each bonded to 1 Mo of the surface.", "closest_bonds": ["adsorbate C (which had bonds to 1 C and 2 O) to surface Mo (which had 3 N among its neighbours), 2.17 Å", "adsorbate O (which had bonds to 1 C) to surface Mo (which had 3 N among its neighbours), 2.10 Å"], "energy_from_the_same_zero_eV": -2.46}], "structure": {"about": "In Å, from the slab's nearest atom, with z along the outward normal.", "cell_ang": [[12.014, 0.0, 0.0], [0.0, 12.014, 0.0], [0.0, 0.0, 27.0]], "adsorbate": ["O 2.03 -2.53 1.98", "C 0.59 -2.13 1.81", "O 0.54 -0.76 1.81", "C -0.08 -2.65 3.08", "F 0.00 -4.00 3.16", "F 0.48 -2.16 4.21", "F -1.38 -2.32 3.10", "H 2.44 -1.88 2.57"], "nearest_atoms_of_the_slab": ["Mo 0.00 0.00 0.00", "Mo 2.85 -2.91 -0.04", "Mo -0.07 -2.91 -0.18", "N 1.39 -4.50 0.11", "N -1.65 -1.45 0.08", "N 1.42 1.58 0.21", "N 4.41 -1.44 0.22", "Mo 2.93 0.08 -0.19", "Mo -3.16 -2.99 -0.08", "Mo 1.39 -1.46 -1.84", "Mo -0.15 -6.00 -0.08"]}}, "as_the_other_functionals_relaxed_it": {"rev-vdW-DF2": {"lattice_longer_by_percent": 0.3, "bond_from_its_O_to_Mo_ang": 2.04}, "vdW-DF2": {"lattice_longer_by_percent": 2.9, "bond_from_its_O_to_Mo_ang": 2.1}}, "orbital_levels_from_the_vacuum_eV": {"about": "An empty level within 1.2 eV of the vacuum is left out.", "r²SCAN+rVV10": {"free_adsorbate": {"highest_filled": -7.88, "lowest_empty": -2.14}}}, "runs_below": "They are those on the slab with its adsorbate, and any that ran out of memory. The references' had like inputs, and are left out with their warnings. The first steps were stopped after six on purpose, which the DFT code can call a failure.", "run_times": ["relaxations with a learned potential, and not DFT (104 atoms): 33 s on one shared H100.", "search for poses with the learned potential PET-MAD-S 1.6.0 and D3 (104 atoms): 1,130 s on 16 vCPUs (AMD EPYC).", "r²SCAN+rVV10 first steps from several poses in the DFT code, 3 runs (104 atoms): 640 to 1,791 s each on 8 vCPUs (AMD EPYC, Intel Xeon).", "r²SCAN+rVV10 relaxation, 4 runs (104 atoms): 320 to 1,164 s each on 8 vCPUs (AMD EPYC, Intel Xeon).", "r²SCAN+rVV10 single point, 3 runs (104 atoms): 421 to 633 s each on 16 vCPUs (AMD EPYC, Intel Xeon).", "rev-vdW-DF2 relaxation (104 atoms): 212 s on 8 vCPUs (AMD EPYC).", "rev-vdW-DF2 single point (104 atoms): 81 s on 16 vCPUs (AMD EPYC).", "vdW-DF2 relaxation (104 atoms): 382 s on 8 vCPUs (AMD EPYC).", "vdW-DF2 single point (104 atoms): 236 s on 16 vCPUs (Intel Xeon)."]}